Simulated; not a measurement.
{"formula": "Sr3ZnPdO6", "space_group": "R-3c", "property": "point defect", "of": {"defect": "O vacancy"}, "method": {"name": "HSE06 supercell at one k-point, with the atoms held where r²SCAN left them after a search in PBEsol, and corrected for its size", "program": "VASP 6.6.1, with our DFT code for the band gap and the permittivities, and pydefect 0.10.1 for the correction", "known_error": "Seven anion vacancies' levels were 0.5 eV from measured ones on average."}, "notes": ["Charges from +2 to −2 were calculated, in a supercell of 66 atoms whose images lie 9.6 Å apart. There, at one mean-value k-point, away from Γ, VASP relaxed eleven defect structures with PBEsol, and then, with r²SCAN, the best at each charge that the defect held. A relaxation stops, often at its first step in the second functional, once it is predicted to gain under 4 meV more in the first or 8 meV in the second, and that gain is counted. One that runs out of steps may have up to 50 meV left. The size correction (after Kumagai and Oba) uses a static permittivity of 13.1 to 14.1 by axis.", "The remaining notes are on the crystal's structure and ground state.", "The gap of an oxide of Zn, Cd, In or tetravalent Sn in r²SCAN is often half the real one."], "caution": "Some of these results are doubtful; see the notes after them.", "structure": {"cell": {"a": 9.607, "c": 11.12}, "sites": [["Sr", "18e", 0.3658, 0, 0.25], ["Zn", "6a", 0, 0, 0.25], ["Pd", "6b", 0, 0, 0], ["O", "36f", 0.0211, 0.1731, 0.3871]], "relaxed_in": "r²SCAN", "starting_structure": "a guess, made by putting other elements into another crystal's structure, and relaxing or resizing it with learned potentials"}, "values": {"host_band_gap_eV": 3.83, "transition_levels": [{"charges": "+2/+1", "above_valence_band_eV": 0.55, "below_conduction_band_eV": 3.28}, {"charges": "+1/0", "above_valence_band_eV": 1.62, "below_conduction_band_eV": 2.2}, {"charges": "0/-1", "above_valence_band_eV": 2.75, "below_conduction_band_eV": 1.08}]}, "ground_state": {"method": "r²SCAN", "program": "our DFT code", "energy_above_hull_meV_per_atom": 0, "magnetic_order": "none"}, "notes_on_the_results": {"notes": ["VASP then ran HSE06 on four of the defect's structures and on the perfect cell, with the atoms held. Those are the states that were stable in r²SCAN or might become so, and the hybrid hasn't tested any other charge. The valence-band top is the perfect cell's highest level, moved by r²SCAN's step from its k-point to the true top, and the gap of 3.8 eV is HSE06's by our DFT code.", "As the Fermi level rises through the gap, the defect's charge goes from +2 to +1, then 0, then −1. (+2/+1) lies 0.55 eV above the valence-band top and 3.28 eV below the conduction-band bottom. (+1/0) lies 1.62 eV above the valence-band top and 2.20 eV below the conduction-band bottom. (0/−1) lies 2.75 eV above the valence-band top and 1.08 eV below the conduction-band bottom.", "Counting from the valence-band top, the study from r²SCAN's energies, in the same gap, has (+2/+1) at 0.73 eV; (+1/0) at 1.74 eV; (0/−1) at 2.94 eV.", "At a charge of +2, its nearest Pd (at first 2.01 Å away) moves by under 0.05 Å on average, and its nearest Zn (at first 2.19 Å away) moves about 0.25 Å outwards. At a charge of +1, with one unpaired electron and 86% of the atoms' spin on one Pd and one O, its nearest Pd (at first 2.01 Å away) moves about 0.1 Å inwards, and its nearest Zn (at first 2.19 Å away) moves about 0.2 Å outwards. At a charge of 0, its nearest Pd (at first 2.01 Å away) moves about 0.3 Å inwards, and its nearest Zn (at first 2.19 Å away) moves about 0.15 Å outwards. At a charge of −1, with one unpaired electron and 56% of the atoms' spin on one Pd, its nearest Pd (at first 2.01 Å away) moves about 0.25 Å inwards, and its nearest Zn (at first 2.19 Å away) moves about 0.2 Å outwards.", "In the study in r²SCAN, the last electron at a charge of −1 is bound hardly more deeply, if at all, than one that traps itself in the perfect crystal, which gains 0.93 eV with its self-interaction avoided. So it may belong or pass to the host, and that charge may not be stable. In such a compound of Pd, HSE06's gap may be too wide as well as too narrow, and the levels' depths err with it."]}, "run_times": {"this_property": ["Our DFT code, r²SCAN single point (22 atoms, 32 k-points): 18 s on 4 vCPUs (Intel Xeon).", "Our DFT code, HSE06 single point with band energies (22 atoms, 32 k-points, bands at 1 k-point): 82 s on 16 vCPUs (Intel Xeon).", "Our DFT code, r²SCAN single point with band energies (22 atoms, 80 k-points, bands at 4 k-points): 24 s on 4 vCPUs (Intel Xeon).", "Our DFT code, r²SCAN DFPT Γ-point phonons, permittivity and Born charges with their ground state (22 atoms, 54 k-points, further k-points of its own for the field's response): 45 s on 16 vCPUs (AMD EPYC).", "pydefect, finite-size charge corrections, 16 runs: 2 to 4 s each on 4 vCPUs, summing to 39 s.", "Its runs, timed or not, include those on the perfect crystal, and the semilocal search for the defect's structures."]}}